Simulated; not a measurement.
{"formula": "K2SrPuBr6", "space_group": "P2_1/c", "property": "magnetic ground state among collinear orders", "method": {"name": "r²SCAN+U (U = 1 eV on Pu)", "program": "dft", "known_error": "Our tests don't give its error for the magnetic order of a compound of Np or Pu, and it can choose the wrong order, or give one to a crystal that really has none."}, "notes": ["The moments are spins alone, and a site's is that within a sphere whose radius is about 0.4 of its atom's shortest bond.", "The values with spin–orbit coupling rest on a further run, with no atom moved and the spins started along c. All the others leave it out. A small change in an actinide's spin doesn't show that the coupling matters little.", "In our tests, r²SCAN+U put plutonium's dihalides, Pu₂Cl₅ and Pu₂Br₅ 40 to 110 meV per atom below mixtures of the metal and the trihalide. That is doubtful, since a study of the phase diagram of Pu and PuCl₃ found no lower chloride (Los Alamos report LADC-5728).", "The moments on plutonium are the spins alone, without the orbital moment, which opposes the spin and is usually as large or larger. The real moments on plutonium, and their order, may be quite different, or they may vanish. With five 5f electrons plutonium's real moment is about 1 μB at most, and with six it is zero, so a larger spin here doesn't mean a larger real moment.", "The ground state's two gaps alone don't show whether spin–orbit coupling has inverted the bands.", "With spin–orbit coupling a gap in r²SCAN+U is usually too narrow, unless the bands are inverted, so it needn't be nearer the real one than the gap without."], "caution": "Some of these results are doubtful; see the notes after them.", "structure": {"cell": {"a": 7.771, "b": 8.347, "c": 13.719, "beta": 124.52}, "sites": [["K", "4e", 0.2828, 0.0847, 0.75], ["Sr", "2a", 0, 0, 0], ["Pu", "2d", 0.5, 0, 0.5], ["Br", "4e", 0.117, 0.0506, 0.2505], ["Br", "4e", 0.2539, 0.6928, 0.0682], ["Br", "4e", 0.382, 0.1938, 0.0674]], "relaxed_in": "r²SCAN+U (U = 1 eV on Pu)", "starting_structure": "a calculated one from the Alexandria database"}, "values": {"magnetic_order": "ferromagnetic", "kind_of_order_is_decided_in_this_method": false, "net_moment_μB_per_formula_unit": 6.0, "magnetisation_T": 0.19, "site_moments_μB": {"Pu": 5.6}, "with_spin_orbit": {"sizes_of_spin_moments_μB": {"Pu": 5.44}, "net_spin_moment_μB_per_formula_unit": 5.87}, "without_it_on_the_same_k_points": {"sizes_of_spin_moments_μB": {"Pu": 5.6}, "net_spin_moment_μB_per_formula_unit": 6.0}, "list_of_orders": [{"order": "parallel spins", "energy_meV_per_magnetic_atom": 0}, {"order": "spins opposed in all of the Pu–Pu pairs at 7.77 Å and half at 8.03 Å", "energy_meV_per_magnetic_atom": 0.2}, {"order": "spins opposed in none of the Pu–Pu pairs at 7.77 Å and all at 8.03 Å", "energy_meV_per_magnetic_atom": 0.2}, {"order": "spins opposed in all of the Pu–Pu pairs at 7.77 Å and none at 8.03 Å", "energy_meV_per_magnetic_atom": 0.2}]}, "ground_state": {"method": "r²SCAN+U", "program": "dft", "energy_above_hull_meV_per_atom": 7}, "notes_on_the_results": {"notes": ["By their coarse meshes of k-points, the list's energies can be several meV off.", "The magnetic order is undecided, since the lowest states are too close to rank with confidence. One of them has opposed spins and no net moment, and the values are for another. The spins lie 7.8 Å or more apart and hardly couple, so they would be paramagnetic at all but the lowest temperatures.", "This is the lowest state found from six collinear starts. The list's distances and energies, per Pu, are from rougher runs with fewer k-points, on the structure relaxed from parallel spins. The gap depends on the order: in r²SCAN+U and on the same k-points, another state, with opposed spins and no net moment, has a gap that is 0.08 eV wider. The list leaves out further states, from +0.2 up.", "The electrons with a U may settle in several states, and this is the lowest that a search found in this cell."]}}